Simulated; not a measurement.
{"material": "amorphous Sn₅₈Zn₂₃In₁₉ oxide", "nominal_atomic_percent": {"In": 7.1, "O": 62.62, "Sn": 21.68, "Zn": 8.6}, "how_its_cells_were_made": "The learned potential PET-MAD-S 1.6 cooled 6 melts of about 100 atoms (starting temperature 3500 to 3800 K) at 76 to 690 K/ps, with its pressure corrected to DFT's, to 45% of their starting temperature, and then to 300 K in a few ps. VASP, in r²SCAN+rVV10 without spin, then relaxed each glass's atoms and volume at 0 K. Springs kept the hot anions from pairing. So fast a quench leaves more disorder than a real glass has, and the composition may really crystallise or unmix.", "cell": "Number 3 of 6. One cell's values scatter about the glass's.", "atoms_in_the_cell": {"In": 8, "O": 64, "Sn": 22, "Zn": 8}, "structure": {"method": "A learned potential's quench, last relaxed in r²SCAN+rVV10 by our DFT code.", "cubic_cell_side_angstrom": 10.8, "positions_angstrom": {"In": [[5.01, 0.18, 5.16], [5.0, 0.71, 10.45], [5.4, 6.01, 7.53], [10.4, 2.29, 2.83], [6.49, 7.87, 4.61], [5.08, 9.38, 7.87], [2.09, 4.9, 1.85], [5.0, 2.68, 7.37]], "O": [[8.49, 3.14, 2.63], [6.17, 4.1, 3.55], [0.85, 0.47, 2.35], [4.07, 5.33, 1.17], [7.69, 6.18, 3.14], [0.74, 0.96, 6.94], [1.82, 3.95, 9.87], [10.34, 4.53, 3.57], [6.56, 4.46, 0.74], [9.75, 4.3, 10.73], [6.23, 9.39, 6.11], [0.74, 6.14, 8.43], [9.11, 0.42, 2.98], [1.12, 4.23, 5.98], [3.21, 5.58, 7.39], [8.3, 9.86, 0.55], [2.89, 2.76, 7.27], [1.53, 1.15, 10.28], [10.01, 0.31, 8.96], [0.88, 1.95, 4.5], [5.65, 0.77, 7.12], [4.84, 6.58, 3.9], [0.78, 6.25, 0.81], [7.07, 1.46, 0.64], [6.15, 1.07, 3.55], [10.53, 3.3, 8.18], [2.22, 9.05, 3.43], [5.59, 10.22, 1.28], [5.24, 8.76, 9.91], [2.8, 7.88, 9.57], [3.36, 0.7, 3.13], [9.59, 8.43, 7.94], [4.93, 2.46, 9.44], [6.47, 4.12, 7.49], [4.9, 5.71, 9.5], [6.13, 7.28, 1.01], [6.79, 6.3, 6.01], [4.25, 2.3, 1.23], [7.52, 9.12, 3.16], [8.53, 8.13, 5.29], [9.44, 5.76, 5.71], [8.8, 7.23, 0.09], [0.26, 9.7, 5.2], [1.85, 6.31, 3.47], [6.88, 7.59, 8.32], [3.04, 10.65, 5.77], [4.46, 2.36, 5.21], [3.31, 7.89, 1.48], [1.07, 3.05, 1.42], [9.66, 1.75, 0.5], [3.96, 7.92, 6.65], [3.61, 10.66, 8.81], [3.06, 3.65, 3.31], [7.06, 10.31, 9.02], [3.17, 10.53, 0.62], [1.53, 7.26, 5.78], [8.02, 2.61, 9.34], [10.16, 8.51, 2.73], [8.95, 0.08, 6.02], [4.73, 9.12, 4.02], [0.63, 9.08, 0.26], [8.73, 3.2, 5.85], [1.39, 9.28, 7.98], [8.84, 5.66, 8.47]], "Sn": [[0.47, 5.76, 4.87], [3.94, 9.61, 2.26], [8.34, 4.52, 4.22], [1.98, 9.85, 9.87], [1.66, 0.05, 4.34], [7.24, 0.08, 2.19], [7.22, 8.36, 10.18], [8.45, 7.11, 7.01], [4.81, 2.62, 3.24], [8.45, 3.82, 7.79], [2.37, 1.48, 1.39], [0.26, 2.71, 10.13], [2.21, 7.4, 7.7], [4.29, 7.12, 10.74], [8.11, 3.29, 0.62], [9.28, 9.63, 4.29], [5.84, 5.67, 2.28], [1.75, 4.3, 7.93], [8.41, 0.64, 9.97], [10.45, 10.12, 7.25], [10.29, 6.15, 10.05], [3.2, 7.61, 4.56]], "Zn": [[2.55, 3.07, 5.14], [10.59, 2.41, 6.15], [7.39, 10.75, 7.0], [10.28, 10.09, 1.41], [8.65, 7.52, 2.07], [4.86, 4.0, 10.53], [1.18, 7.9, 1.84], [2.56, 0.81, 7.43]]}}, "density": {"method": "The volume that VASP's r²SCAN+rVV10 gave after the learned potential's quench.", "known_error": "It was 4% from the measured density (root mean square) in 45 oxide glasses and dense films.", "g_per_cm3": 6.69}, "thermal_conductivity": {"method": "Calculated by the harmonic theory of Allen and Feldman, in r²SCAN+rVV10 without spin, by our plane-wave PAW DFT code. That relaxed the cell's atoms again at its volume, to 0.003 eV/Å, and found its force constants by perturbation theory, at 500 eV and Γ. They were interpolated to 4×4×4 wavevectors, with the long-ranged forces of the Born charges. A mode's diffusivity sums its couplings to the others by the heat flux, and we gave that sum's delta function a Gaussian's standard deviation of 1 meV, which is four spacings of the lower half of the modes. The modes have Bose–Einstein statistics, and the structure is frozen at every temperature. Anharmonicity, the long free paths of sound waves, any electrons' heat and a film's interfaces are left out.", "known_error": "It usually reads low, and it failed its check on films. For about 55 bulk oxide glasses at room temperature, it gave a median 0.8 of the measured value, and 0.65 to 1.1 for eight in ten. About a quarter of those were measured as diffusivities, which we multiplied by our own heat capacities. For 19 oxide and nitride films the median was 0.8 too, but that range was 0.5 to 1.6, and it predicted the changes between one laboratory's films no better than assuming none. In–Zn and In–Ga–Zn oxides read 0.45 to 0.75, and no oxide of Hf or Zr could be checked. Other temperatures are nearly unchecked, and the cold values can be much lower still, as Si₃N₄'s was at 100 K.", "at_300_k_w_per_m_k": 0.826, "along_x_y_and_z_at_300_k_w_per_m_k": [0.835, 0.81, 0.832], "by_temperature_w_per_m_k": {"100 K": 0.444, "150 K": 0.595, "200 K": 0.701, "250 K": 0.775, "300 K": 0.826, "400 K": 0.888, "500 K": 0.921, "600 K": 0.941}}, "dielectric_response": {"method": "Perturbation theory in r²SCAN+rVV10 by our DFT code, on a shifted 2×2×2 mesh, with the ions' part from the harmonic modes at Γ. One soft mode can dominate that part in a cell.", "known_error": "These weren't themselves checked against measurements. In 356 oxide cells both constants were a median 2% above those of a method in VASP, whose static constant erred by about 25% against measured oxides. That one was 1.6 to 1.8 times too high for five of nine films with much La or Zr, and only 0.4 to 0.6 of the four highest measured constants, those of Nb₂O₅, SrTa₂O₆, LaLuO₃ and a bismuth borate.", "electronic_dielectric_constant": 4.51, "static_dielectric_constant": 15.7, "mean_born_charges_e": {"In": 3.42, "O": -2.12, "Sn": 4.11, "Zn": 2.23}}, "notes_on_the_results": {"remarks": ["2 of the 6 melts showed Bragg peaks at first, and ended amorphous only when cooled again, faster."]}, "run_times": ["r²SCAN+rVV10 relaxation, perturbation theory with a field and Allen–Feldman sums in our DFT code (102 atoms): 697 s on 16 vCPUs (AMD EPYC)."]}